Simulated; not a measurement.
{"formula": "Sr2PtCuGa4", "space_group": "Amm2", "property": "optical response and colour of a metal", "method": {"name": "r²SCAN", "program": "dft", "known_error": "In our tests on 21 metals, its reflectance near 633 nm missed the measured one by 4 percentage points in the median, but by 19 to 28 in copper, TiN and AuAl₂, and in an earlier test by 38 in VN."}, "notes": ["The spectrum is that of independent particles, without local fields or spin–orbit coupling. The free electrons' damping isn't calculated, but taken as 0.1 eV. The transitions between bands are smeared by 0.1 eV, and their lifetimes, which would smooth peaks and dips, are left out.", "A reflectance is a flat surface's at normal incidence, and the colour is that of its mirror reflection in daylight. They and ε are means over polarisations. The film is free-standing and has that mean ε, and the sunlight is AM1.5G. The sphere is far smaller than the wavelength, and a value for a range is a mean over photon energy. The dip is the lowest clear local minimum from 390 to 750 nm, and its place is only rough.", "The lowest plasmon is taken as the first energy at which ε₁ rises through zero with an ε₂ under 2, or under 5 if that zero is sharp. The strongest peak of energy loss can lie far higher. Over 8 eV ε₁ often grazes zero, so the plasmon can be many eV wide, and another zero could have counted. Its energy hasn't been tested against measurement."], "structure": {"cell": {"a": 7.177, "b": 4.146, "c": 11.438}, "sites": [["Sr", "2a", 0, 0, 0], ["Sr", "2b", 0.5, 0, 0.1059], ["Pt", "2a", 0, 0, 0.275], ["Cu", "2b", 0.5, 0, 0.8302], ["Ga", "4c", 0.1972, 0, 0.7247], ["Ga", "4c", 0.3157, 0, 0.3859]], "relaxed_in": "r²SCAN", "starting_structure": "a calculated one from the Open Quantum Materials Database"}, "values": {"unscreened_plasma_energy_of_free_electrons_eV": 4.39, "least_unscreened_plasma_energy_over_polarisations_eV": 3.61, "polarisation_of_plasmon_and_onset": "along b", "lowest_plasmon_eV": 12.53, "interband_onset_eV": null, "reflectance_percent": {"450 nm": 46, "550 nm": 49, "633 nm": 59, "650 nm": 61}, "permittivity_at_633_nm": {"ε1": -6.5, "ε2": 12}, "dip_in_reflectance": {"wavelength_nm": 490, "reflectance_percent": 43}, "interband_ε2": {"0.5 eV": 70, "0.75 eV": 44, "1 eV": 28, "1.25 eV": 23, "1.5 eV": 21, "2 eV": 12, "3 eV": 11, "5 eV": 5.0}, "plasmonic_quality_−ε1/ε2_at_633_nm": 0.53, "colour_CIELAB": {"L*": 76, "a*": 8, "b*": 5, "C*": 9}, "sunlight_absorbed_by_an_opaque_piece_percent": 39, "daylight_through_a_10_nm_film_percent": 39, "width_of_hyperbolic_range_eV": 0.0, "absorption_of_a_small_sphere_in_water_um2_per_um3": {"400 to 700 nm": 23, "700 to 1350 nm": 5.7}, "mean_interband_ε2_from_800_to_2500_nm": 34}, "ground_state": {"method": "r²SCAN", "program": "dft", "energy_above_hull_meV_per_atom": 43, "magnetic_order": "none"}, "notes_on_the_results": {"notes": ["The free electrons' plasma energy is 4.39 eV (4.3 along a, 5.1 along b and 3.6 along c). The plasmon is given for light polarised along b, where the crystal conducts best. That polarisation's ε₁ first rises through zero at 2.50 eV, but with an ε₂ of 10 that is too damped to count as a plasmon. The lowest zero that is sharp, or has little loss, is the plasmon at 12.53 eV.", "Up to 8 eV, the mean ε₂ of the transitions between bands has a local peak of 12 at 2.8 eV. For light polarised along b, the ε₂ of the transitions between bands is already over 1 at 0.3 eV, the lowest energy that is looked at, so no onset is given. A clear window, in which it stays under 1 just above the plasmon, is looked for only where the plasmon lies under 5 eV.", "At 633 nm, depending on the polarisation, it reflects 62% along a, 60% along b and 56% along c, a contrast of 6 points.", "The absorption of a small sphere of it in water has no strong, clear peak between 0.5 and 5 eV, but rises to 100 μm² per μm³ by 5 eV. The sphere's plasmon needs ε₁ near −3.5 and a small ε₂.", "From 5.41 eV to 6.66 eV, ε₁ is negative for one polarisation and positive for another, and that is the widest of several such stretches. But to count as hyperbolic it has to be larger in size than ε₂ in both, and no such range is 0.05 eV wide. Within that stretch it comes nearest at 6.28 eV, where ε is −1.4 + 3.4i along a, −1.2 + 3.8i along b and 0.49 + 4.7i along c."]}, "run_times": {"this_property": ["r²SCAN single point with independent-particle optics (8 atoms, 384 k-points, 121 bands, k·p interpolation between the k-points): 2.5 min on 4 vCPUs (AMD EPYC)."]}}